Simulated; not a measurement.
{"formula": "Ho(OH)3", "space_group": "P6_3/m", "property": "Seebeck coefficient against doping and temperature", "of": {"carriers": "holes"}, "method": {"name": "Boltzmann equation at a constant relaxation time, on HSE06's bands without spin–orbit coupling, as our own script fitted them to its levels and r²SCAN's", "program": "Our DFT code and BoltzTraP2 26.3.1", "known_error": "In our only tests with gaps over 1 eV in r²SCAN, on three oxides and TiCoSb, whose gaps reach 2.2 eV, it fell short of all 14 measured coefficients, typically by a third. Those tests were with spin–orbit coupling."}, "notes": ["BoltzTraP2 interpolated the bands from 75 k-points that symmetry leaves distinct, and misses further points near the edges by about 1 meV.", "Each mass is that of one parabolic band with as many holes and the same conductivity or Seebeck coefficient.", "The values without an axis are for grains of all orientations side by side.", "While one sign of carrier conducts, the coefficient depends on how the relaxation time changes with energy, and not on its length. The second set of values has scattering in proportion to the density of states, which in doped crystals missed measurements by more, nearly always falling short, and sometimes had the wrong sign.", "Doping only moves the Fermi level in the static crystal's bands, which is crude at 10²¹ per cm³. Phonon drag and polarons are left out, and whether the crystal can be so doped or so heated isn't calculated.", "The remaining notes are on the crystal's structure and ground state.", "Ho is calculated as trivalent, with its 4f electrons held in the core, so their moment and levels are left out. Its PAW file is pslibrary's, regenerated with an added f projector that was set by agreement with VASP.", "The gap in r²SCAN is usually too narrow, but the 4f levels that are left out, above all Pr's and Tb's, can really lie inside a wide gap, and make the real one narrower still."], "caution": "Some of these results are doubtful; see the notes after them.", "structure": {"cell": {"a": 6.231, "c": 3.501}, "sites": [["Ho", "2c", "1/3", "2/3", 0.25], ["O", "6h", 0.396, 0.0842, 0.25], ["H", "6h", 0.2764, 0.1389, 0.25]], "relaxed_in": "r²SCAN", "starting_structure": "a measured one from the Crystallography Open Database"}, "values": {"net_doping_per_cm3": [1e+18, 1e+19, 1e+20, 1e+21], "seebeck_coefficient_microvolt_per_K": {"300 K": [526, 329, 150, 57], "600 K": [634, 437, 248, 115], "900 K": [712, 514, 321, 159]}, "seebeck_coefficient_with_scattering_by_density_of_states_microvolt_per_K": {"300 K": [466, 271, 97, -3], "600 K": [557, 359, 169, 24], "900 K": [619, 421, 227, 62]}, "seebeck_coefficient_by_axis_microvolt_per_K": {"a": {"300 K": [534, 338, 161, 73], "600 K": [656, 458, 270, 131], "900 K": [732, 534, 340, 169]}, "c": {"300 K": [520, 324, 143, 42], "600 K": [619, 422, 232, 99], "900 K": [695, 497, 304, 147]}}, "conductivity_over_relaxation_time_1e18_per_ohm_m_s": {"300 K": [0.024, 0.24, 2.2, 14], "600 K": [0.019, 0.19, 1.8, 13], "900 K": [0.015, 0.15, 1.4, 12]}, "conductivity_over_relaxation_time_by_axis_1e18_per_ohm_m_s": {"a": {"300 K": [0.013, 0.13, 1.3, 11], "600 K": [0.012, 0.12, 1.2, 10], "900 K": [0.01, 0.1, 1.0, 9.1]}, "c": {"300 K": [0.045, 0.44, 4.0, 21], "600 K": [0.033, 0.33, 3.1, 19], "900 K": [0.024, 0.24, 2.3, 17]}}, "fermi_level_below_the_valence_band_top_eV": {"300 K": [-0.09, -0.03, 0.04, 0.2], "600 K": [-0.25, -0.13, 0.0, 0.18], "900 K": [-0.44, -0.27, -0.08, 0.14]}, "conductivity_mass_in_electron_masses": {"300 K": [1.2, 1.2, 1.3, 2.0], "600 K": [1.5, 1.5, 1.6, 2.1], "900 K": [1.9, 1.9, 2.0, 2.4]}, "seebeck_mass_in_electron_masses": {"300 K": [1.3, 1.3, 1.3, 1.9], "600 K": [1.5, 1.5, 1.6, 2.1], "900 K": [1.8, 1.8, 1.9, 2.2]}, "highest_power_factor_over_relaxation_time_1e10_W_per_m_K2_s": {"300 K": 4.9, "600 K": 18, "900 K": 30}, "doping_at_that_power_factor_per_cm3": {"300 K": 1e+20, "600 K": 1e+21, "900 K": 1e+21}, "seebeck_coefficient_at_that_power_factor_microvolt_per_K": {"300 K": 140, "600 K": 115, "900 K": 159}, "gap_of_these_bands_eV": 5.51}, "ground_state": {"method": "r²SCAN", "program": "our DFT code", "energy_above_hull_meV_per_atom": 0, "magnetic_order_without_4f_moments": "none"}, "notes_on_the_results": {"notes": ["The bands are r²SCAN's, corrected by a fit to HSE06's own levels at 60 k-points. Near the edges the fit misses a point that is left out of it by about 1 meV, on average.", "The bands have a gap of 5.51 eV, against a gap of 4.37 eV in r²SCAN. The 4f electrons of Ho are held in the core. That leaves out their moments, which would scatter the carriers, and their levels, which may lie in the gap and trap them.", "Within 0.3 eV of their top, the valence bands have maxima at Γ (one valley).", "These bands leave out spin–orbit coupling, which our DFT code can't give with the PAW files that we made to hold 4f in the core. It would change the coefficient wherever it splits or moves a band's edge. In VASP's r²SCAN, the bands have a gap of 4.33 eV with it, and a gap of 4.34 eV without.", "The highest power factor is sought among the dopings of 10¹⁷ to 10²¹ per cm³ that give the coefficient the carriers' own sign, and leave the Fermi level within 0.5 eV of the gap. At 600 and 900 K it is still rising at one of those limits.", "The remaining notes are on the crystal's structure and ground state.", "Learned potentials relaxed some other structures of this formula and put them higher, and DFT didn't calculate them, so one may still be lower."]}, "run_times": {"this_property": ["Our DFT code, r²SCAN single point with band energies, 4 runs (14 atoms, 112 k-points): from 5 s (bands at 12 k-points) to 7 s (bands at 44 k-points) on 4 vCPUs (AMD EPYC), summing to 24 s.", "Gaussian-process model of a hybrid's correction to the bands, 3 runs: 1 s each on 4 vCPUs (Intel Xeon), summing to 3 s.", "Our DFT code, HSE06 single point with band energies, 2 runs (14 atoms, 54 k-points, light settings): 77 s (bands at 20 k-points) and 2.3 min (bands at 28 k-points) on 16 vCPUs (AMD EPYC).", "BoltzTraP2, band interpolation and Boltzmann transport (14 atoms, 5 bands, 75 irreducible k-points): 5 s on 4 vCPUs (Intel Xeon).", "BoltzTraP2, band interpolation and search for valleys (14 atoms, 5 bands, 75 irreducible k-points): 2 s on 4 vCPUs (Intel Xeon).", "Together these used 60 vCPU-minutes."]}}